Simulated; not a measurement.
{"formula": "Li2IrGa", "space_group": "F-43m", "property": "relaxed structure and formation energy", "method": {"name": "r²SCAN", "program": "our DFT code", "known_error": "On alloys and other crystals with few anions or none in our tests, it missed measured formation enthalpies by 0.05 eV per atom and volumes by 1.5% on average. Its competing phases and elements may have used one too. Put on one zero, their energies agreed within 0.13 meV per atom in nine of ten, but about one magnetic run in fifty ended in another state."}, "notes": ["A learned potential took the relaxation's first steps, and DFT finished it. No distortion of lower symmetry was looked for, except any that an order of spins or orbitals brings, so the crystal may be unstable against one.", "The values with spin–orbit coupling rest on a further run, with no atom moved. All the others leave it out. In our tests on six compounds, our DFT code and VASP differed by 0.01 eV per atom on average in the coupling's effect on the formation energy.", "The hull is built from a list of measured and predicted phases of these elements, in the same method. Most of those were relaxed by a learned potential and then loosely by DFT, which in a few left the potential's cell as it was.", "In our tests the cohesive energies of 22 transition metals missed by 0.4 eV per atom on average, and a compound carries its elements' errors in proportion.", "The states at the Fermi level are averaged over about 0.1 eV.", "A label such as Li1 counts that element's sites, in the structure's order.", "The formation energy is relative to bcc Li, fcc Ir and α-Ga."], "values": {"formation_energy_eV_per_atom": -0.447, "energy_above_hull_meV_per_atom": 0, "cohesive_energy_eV_per_atom": 3.73, "band_gap_eV": 0.0, "states_at_fermi_level_per_eV_per_atom": 0.27, "unenhanced_sommerfeld_coefficient_mJ_per_K2_per_mol_of_atoms": 0.63, "density_g_per_cm3": 8.74, "volume_Å3_per_atom": 13.09, "magnetic_order": "none", "formation_energy_with_spin_orbit_eV_per_atom": -0.43, "band_gap_with_spin_orbit_eV": 0.0, "states_at_fermi_level_with_spin_orbit_per_eV_per_atom": 0.29, "dimensions_of_bonding": 3, "is_polar": false, "nearest_neighbours_Å": {"Li–Ga": 2.57, "Li–Ir": 2.57, "Li–Li": 2.57}, "neighbours": {"Li1": "4 Li at 2.57 Å, 4 Ga at 2.57 Å and 6 Ir at 2.97 Å", "Li2": "4 Ir at 2.57 Å, 4 Li at 2.57 Å and 6 Ga at 2.97 Å", "Ir": "10 Li (4 at 2.57 and 6 at 2.97 Å) and 4 Ga at 2.57 Å", "Ga": "10 Li (4 at 2.57 and 6 at 2.97 Å) and 4 Ir at 2.57 Å"}, "lowest_mixture_of_other_formulas": [{"formula": "Li9Ir4Ga5", "space_group": "P-3m1", "share_of_atoms": 0.711, "formation_energy_eV_per_atom": -0.448, "structure_is_from": "our own calculations"}, {"formula": "Li5Ir3Ga4", "space_group": "P3m1", "share_of_atoms": 0.158, "formation_energy_eV_per_atom": -0.504, "structure_is_from": "our own calculations"}, {"formula": "Li3Ir2", "space_group": "P4_132", "share_of_atoms": 0.132, "formation_energy_eV_per_atom": -0.314, "structure_is_from": "our own calculations"}], "energy_above_that_mixture_meV_per_atom": -8}, "measured": ["Measured on Li2GaIr (Fm-3m): volume 13.77 Å³/atom (diffraction)."], "structure": {"cell": {"a": 5.939}, "sites": [["Li", "4a", 0, 0, 0], ["Li", "4c", 0.25, 0.25, 0.25], ["Ir", "4b", 0.5, 0.5, 0.5], ["Ga", "4d", 0.75, 0.75, 0.75]], "relaxed_in": "r²SCAN", "before_relaxation": {"source": "a calculated one from the Materials Project", "space_group": "F-43m", "cell": {"a": 5.94}, "sites": [["Li", "4a", 0, 0, 0], ["Li", "4c", 0.25, 0.25, 0.25], ["Ir", "4b", 0.5, 0.5, 0.5], ["Ga", "4d", 0.75, 0.75, 0.75]]}}, "notes_on_the_results": {"notes": ["Learned potentials relaxed some other structures of this formula and put them higher, and DFT didn't calculate them. The nearest is in space group Fm-3m, and is estimated to lie about 235 meV per atom higher.", "The relaxed crystal is itself among the listed phases, one from the Materials Project, and the Materials Project or the COD lists a sample in its space group.", "No moments survive from a start with parallel spins."]}, "run_times": {"relaxation_and_ground_state": ["Our DFT code, r²SCAN single point, 3 runs (4 atoms): from 5 s (9×9×9 k-mesh, light settings) to 13 s (6×6×6 k-mesh, spin-polarised) on 4 vCPUs, summing to 25 s.", "Our DFT code, r²SCAN relaxation, 2 runs (4 atoms): 13 s (9×9×9 k-mesh, 2 steps) and 21 s (16×16×16 k-mesh, 5 steps) on 4 vCPUs.", "Our DFT code, r²SCAN single point with band energies (4 atoms, 1,024 k-points, bands at 145 k-points): 11 s on 4 vCPUs (AMD EPYC).", "Our DFT code, r²SCAN single point with density of states (4 atoms, 14×14×14 k-mesh): 9 s on 4 vCPUs (AMD EPYC).", "Our DFT code, r²SCAN+SOC single point with density of states (4 atoms, 14×14×14 k-mesh): 7 s on 16 vCPUs (AMD EPYC).", "Together these used 7.1 vCPU-minutes."]}}